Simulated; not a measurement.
{"fragment": "Mo(N(CH3)2)4", "formula": "MoC8H24N4", "covered_by": "Mo*, 32 in the cell, or 19.4 a nm²", "face": "tetragonal MoSi₂(112)", "about": "Part of a network of reactions for the thermal atomic layer deposition of MoSi2 on itself. The slab was cut from the crystal at rev-vdW-DF2's lattice (a = 3.215, c = 7.867 Å), and is 8.3 Å thick, with its lowest 57% of atoms held and Si outermost. In rev-vdW-DF2 it had the lowest surface energy of 19 endings of 9 low-index faces that aren't polar, each in its smallest cell, at chemical potentials midway between those of the film's equilibria with its two neighbouring solids. In rev-vdW-DF2's tests of this slab with Cl, CO and an adatom, a finer k-mesh than the energies' moved an energy of adsorption by up to 0.02 eV (1.8%), a wider cell (where the site was the same) by 0.03 eV (2.3%), and more held layers by 0.09 eV (7.4%), where the percentages are of those energies' mean size. Its outer atoms shift off their symmetric places, in patterns that lie within 0.02 eV a cell of one another. The film is taken to be this form of the crystal, though it may grow in another, or be amorphous.", "method": "Plane-wave PAW DFT in our DFT code. rev-vdW-DF2 made the structures and vibrations, from starts that learned potentials proposed, and r²SCAN+rVV10, optB88-vdW and RPBE are single points on those structures. optB88-vdW is close kin to rev-vdW-DF2, so their agreement shows little. RPBE has no dispersion, so it binds large fragments too weakly, to the slab and to each other. A star marks what is adsorbed. Energies are electronic, with no zero-point energy unless they say so. PET-MAD ran with D3 dispersion. The slab is Mo32Si80, with its lowest 64 atoms held, in a cell of 1.65 nm² by 30 Å, with a dipole correction. Its k-mesh is 2×2 shifted for structures and 2×2 shifted for energies, which are extrapolated from a Gaussian smearing of 0.2 eV. Each energy had a search for lower electronic states. rev-vdW-DF2's also tested for a magnet, and the other methods have spin only where it found one. In a bond or a structure the slab's atoms are marked (s) and the layer's (l), and z is from the slab's highest atom under the layer alone. Atoms count as bonded within 1.22 times the sum of their covalent radii plus 0.1 Å, and hollows of different stacking aren't told apart. Wavenumbers are with the slab held still, so by the reduced mass the stretch of a bond to one of its atoms is too low, by up to about half where that atom is much the lighter. The layer is held still too, so the stretch of a heavy atom's bond to one of its light atoms can be several times too low. The layer serves as the surface. Its atoms stay near their places in the lowest arrangement found in which all touch the slab, and none of the slab's moves by over about 1.8 Å. Each energy is taken against that layer alone. Whatever the equation names is added to the whole layer. Whether such a layer would form, or last at a process's temperature, isn't tested here.", "the_layer_alone_in_rev-vdW-DF2": {"copies_by_their_bonds": {"Mo to 2 Si": 8, "Mo to 1 Mo and 3 Si": 8, "Mo to 2 Mo and 5 Si": 8, "Mo to 1 Si": 8}, "contacts_of_bonding_length_between_copies": {"Mo–Mo": 88}}, "known_errors": ["Against 9 binding energies of H, O and small molecules on Ru, Rh and Ir, derived from measurements, the mean absolute error was 0.33 eV (29% of the mean size) in rev-vdW-DF2, 0.49 (43%) in r²SCAN+rVV10, 0.33 (29%) in optB88-vdW and 0.29 (25%) in RPBE. In rev-vdW-DF2, all of them were too strong. RPBE's error is mostly that of NH₃ and two alkanes, which it binds too weakly or not at all. In rev-vdW-DF2, 7 differences between them of over 0.2 eV (0.61 on average) were 25% off, and 100% had the right sign. So rev-vdW-DF2 missed our pass mark (0.2 eV and 25%, with differences under 50% off and 85% right in sign). Trends between faces are barely tested. No measured case had a halogen, a precursor or a large ligand, or was on Mo or a compound.", "In all 26 whole reactions that were checked against tabulated enthalpies (of metal halides, carbonyls and RuO₄), all four methods put the way from the gaseous precursor to the film too far uphill, by a mean 1.6 to 1.9 eV a molecule (47% to 57% of the mean size). Their spread doesn't show this error, and how it's shared among the steps is unknown.", "That check is of clean faces. Among spectators only two values were checked, water's binding among O on Ru and CO's barrier to burning among O on Rh (with 0.44 of a layer, against the measured 0.5), and the mean absolute error was 0.18 eV (20% of the mean size) in rev-vdW-DF2, 0.33 (37%) in r²SCAN+rVV10, 0.18 (21%) in optB88-vdW and 0.27 (30%) in RPBE. These are too few for a pass.", "A lower arrangement may exist. A fragment that is no step's reactant has seldom had such a start.", "Of 161 random states and tops on covered faces, a search twice as long from another seed found one lower by over 0.1 eV for 29 (18%), by 1.12 eV at most, and only a higher one for 25. It found one for 1 of the 2 that had none.", "In 14 random cases with no spin in the narrower cells, VASP's r²SCAN+rVV10 gave the saddles' heights over their two ends within 0.008 eV of this program's on average (1.0% of their mean size), and 0.04 eV at worst."], "search": "The learned potential PET-MAD relaxed 112 starts, and then 96 changes to the lowest. The starts brought the free molecule down onto the layer, and as that could bond its centre to the surface, 72 more were docked. Another learned potential relaxed the lowest again, with more starts. DFT relaxed 4 of the proposed structures.", "reaction": "Mo(N(CH3)2)4(g) → Mo(N(CH3)2)4*", "its_energy_eV": {"covered": {"rev-vdW-DF2": -5.13, "r²SCAN+rVV10": -5.69, "optB88-vdW": -5.18, "RPBE": -2.03, "range": "3.66 eV, 81% of their mean size (0.56 eV without RPBE)", "signs": "agree"}}, "in_rev-vdW-DF2": {"bonded": "Mo to 3 Mo; N to 1 Mo (×2); C to 1 Mo (×2); H to 1 Mo (×4)", "bonds_to_the_slab_Å": {"Mo1–Mo(l)": [2.45, 3.08, 3.41], "N6–Mo(l)": [2.1], "C11–Mo(l)": [2.49], "H12–Mo(l)": [2.11], "H13–Mo(l)": [2.08], "N24–Mo(l)": [2.12], "C34–Mo(l)": [2.48], "H35–Mo(l)": [2.1], "H36–Mo(l)": [2.1]}, "own_bonds_Å": {"Mo1–N6": 2.3, "C2–N6": 1.48, "N6–C7": 1.48, "C11–H13": 1.16, "Mo1–N15": 2.04, "C11–N15": 1.43, "N15–C16": 1.46, "Mo1–N24": 2.31, "C20–N24": 1.48, "N24–C25": 1.48, "Mo1–N33": 2.01, "C29–N33": 1.46, "N33–C34": 1.43, "C34–H36": 1.15}, "bader_charge_e": -0.66, "bader_charges_e": {"Mo1": 1.31, "C2": 0.28, "N6": -1.09, "C7": 0.31, "C11": 0.26, "N15": -1.04, "C16": 0.32, "C20": 0.29, "N24": -1.09, "C25": 0.29, "C29": 0.33, "N33": -1.03, "C34": 0.27}, "work_function_eV": {"the_layer_alone": 4.36, "with_it": 3.3}, "wavenumbers_cm-1": "55 63 68 99 110 119 127 143 147 158 176 193 200 206 211 220 229 239 246 247 274 275 286 291 294 299 317 334 344 354 374 434 440 481 492 497 509 539 572 873 881 903 906 990 994 1001 1018 1054 1060 1060 1061 1072 1085 1091 1096 1117 1119 1120 1122 1176 1178 1185 1196 1316 1333 1371 1373 1382 1389 1392 1394 1399 1411 1415 1417 1419 1424 1428 1434 1436 1440 1442 1448 1450 1459 1490 1492 2371 2435 2502 2531 2871 2872 2879 2882 2886 2891 2910 2917 2929 2932 2934 2935 2937 2940 2998 3001 3020 3026 3032 3048", "structure_Å": "Mo1 0.00 0.00 4.52; C2 -2.63 -1.80 5.11; H3 -3.72 -1.93 5.01; H4 -2.35 -2.06 6.14; H5 -2.15 -2.50 4.41; N6 -2.25 -0.41 4.79; C7 -3.04 0.48 5.67; H8 -2.78 0.31 6.73; H9 -4.12 0.27 5.55; H10 -2.87 1.53 5.42; C11 -0.82 3.12 4.86; H12 -1.50 2.99 3.96; H13 0.07 3.83 4.67; H14 -1.42 3.67 5.61; N15 -0.38 1.84 5.32; C16 -0.22 1.87 6.77; H17 -1.20 1.95 7.28; H18 0.29 0.97 7.13; H19 0.40 2.74 7.09; C20 3.04 -0.61 5.37; H21 2.93 -1.53 4.78; H22 2.73 -0.81 6.42; H23 4.11 -0.35 5.38; N24 2.24 0.49 4.80; C25 2.61 1.72 5.55; H26 3.68 1.94 5.40; H27 2.44 1.58 6.63; H28 2.03 2.58 5.19; C29 0.05 -1.67 6.99; H30 0.99 -1.49 7.55; H31 -0.37 -2.62 7.35; H32 -0.67 -0.88 7.25; N33 0.27 -1.71 5.54; C34 0.62 -3.01 5.07; H35 1.61 -3.03 4.52; H36 -0.21 -3.49 4.44; H37 0.77 -3.75 5.88; Mo(l) -0.06 -0.67 2.16; Mo(l) 2.84 0.76 2.78; Mo(l) -2.52 -0.03 2.75; Mo(l) -0.21 4.00 2.62; Mo(l) 0.76 -3.20 2.60"}, "notes": ["So that value says nothing of the layer's effect, and isn't given."], "run_times": ["a search for a fragment's layers with the learned potential PET-MAD (150 atoms): 8,400 s on 16 vCPUs (Intel Xeon).", "anneals by molecular dynamics, and relaxations with a learned potential, and not DFT (144 atoms): 134 s on one shared H100.", "relaxations with a learned potential, and not DFT, 2 runs (144 to 181 atoms): 2 to 43 s each on one shared H100.", "rev-vdW-DF2 relaxation of a slab in our DFT code, 8 runs (144 to 181 atoms): 392 to 1,866 s each on 16 vCPUs (AMD EPYC, Intel Xeon).", "rev-vdW-DF2 single point on a slab in our DFT code, with a search for lower electronic states, 5 runs (144 to 181 atoms): 55 to 780 s each on 16 vCPUs (AMD EPYC, Intel Xeon).", "a search for a fragment's poses with the learned potential PET-MAD (181 atoms): 3,772 s on 16 vCPUs (AMD EPYC).", "r²SCAN+rVV10 single point on a slab in our DFT code, with a search for lower electronic states, 2 runs (144 to 181 atoms): 178 to 481 s each on 16 vCPUs (AMD EPYC, Intel Xeon).", "optB88-vdW single point on a slab in our DFT code, with a search for lower electronic states, 2 runs (144 to 181 atoms): 95 to 101 s each on 16 vCPUs (Intel Xeon).", "RPBE single point on a slab in our DFT code, with a search for lower electronic states, 2 runs (144 to 181 atoms): 60 to 131 s each on 16 vCPUs (AMD EPYC, Intel Xeon).", "rev-vdW-DF2 force constants of an adsorbate by finite differences in our DFT code, 7 runs (181 atoms): 986 to 3,445 s each on 16 vCPUs (AMD EPYC, Intel Xeon)."]}